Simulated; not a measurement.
{"formula": "La3Cu2Al3", "space_group": "Cmcm", "property": "orbital make-up of the electronic states", "method": {"name": "r²SCAN, with Löwdin's projections of the states", "program": "our DFT code", "known_error": "In our tests on 61 crystals, our DFT code and VASP agreed within 0.05 eV on a centre and 1 point on a share nine times in ten, but another choice of orbitals often changes a share by 10 to 60% of itself, and typically moves a centre by 0.1 eV, or by 0.3 for an early metal's d and 0.7 for a metal's p."}, "notes": ["Our DFT code projects the states on free atoms' orbitals, made orthogonal by Löwdin's method, and our own script averages over energy, so counts and shares are approximate.", "A shell's centre is the mean energy of the middle 80% of its filled states, over all its element's atoms, and its marks are the means around their 10% and 90% points. Its count includes its share of the bonds, so a formally empty shell has one too.", "Energies are from the Fermi level, and states are counted down to −12 eV, or −17 for La 5d and Al 3p. A shell may have gaps between its marks, so its centre is a mean and needn't be a level. Weight in a distant band can pull a mark far out, and the centre too.", "Densities of states are of both spins, and are converged to about 5%, except beside narrow peaks and in dips. Those at the Fermi level are averaged over about 0.1 eV, so beside a steep edge they take in its tail.", "The rest of the states lies in shells that aren't named, such as most elements' outer s, or in no orbital, as between the atoms. Most metals' empty p shells aren't projected on, so their neighbours' counts and shares take in part of that weight.", "The d shell of La is wide enough to take in part of the neighbours' states, so its weight in the filled states and at the Fermi level can be too high.", "The f shell of La is empty in the free atom, so its count is mixed in from other states, and its weight in the filled states and at the Fermi level depends much on the projection."], "structure": {"cell": {"a": 4.661, "b": 10.403, "c": 15.209}, "sites": [["La", "4c", 0, 0.0844, 0.25], ["La", "8f", 0, 0.4039, 0.1128], ["Cu", "8f", 0, 0.3013, 0.5937], ["Al", "4c", 0, 0.781, 0.25], ["Al", "8f", 0, 0.1223, 0.0326]], "relaxed_in": "r²SCAN", "starting_structure": "a calculated one from the Alexandria database"}, "values": {"filled_shells": {"La 5d": {"electrons_per_atom": 2.3, "centre_eV": -1.81, "lower_mark_eV": -5.1, "upper_mark_eV": -0.2}, "La 4f": {"electrons_per_atom": 0.1, "centre_eV": -1.24, "lower_mark_eV": -3.7, "upper_mark_eV": -0.1}, "Cu 3d": {"electrons_per_atom": 9.7, "centre_eV": -3.14, "lower_mark_eV": -3.5, "upper_mark_eV": -2.6}, "Al 3p": {"electrons_per_atom": 2.2, "centre_eV": -1.86, "lower_mark_eV": -4.8, "upper_mark_eV": -0.3}}, "states_at_the_fermi_level_per_eV_per_atom": 0.61, "mean_states_per_eV_per_atom_in_ranges_from_the_fermi_level": {"−1.5 to 0 eV": 0.73, "−0.3 to 0 eV": 0.82, "0 to 0.3 eV": 0.57, "0 to 1.5 eV": 0.71}, "shares_at_the_fermi_level_percent": {"La 5d": 49, "Al 3p": 31, "La 4f": 5, "Cu 3d": 5, "the rest": 9}, "states_at_the_fermi_level_per_eV_per_atom_of_its_element": {"La 5d": 0.8, "La 4f": 0.086, "Cu 3d": 0.12, "Al 3p": 0.51}}, "ground_state": {"method": "r²SCAN", "program": "our DFT code", "energy_above_hull_meV_per_atom": 41, "magnetic_order": "none"}, "notes_on_the_results": {"notes": ["Within 1.5 eV of the Fermi level the density of states, per eV and atom and averaged over about 0.1 eV, is highest (0.94) at +1.20 eV. Within 1.5 eV of the Fermi level it is lowest (0.44) at −1.35 eV."]}, "run_times": {"this_property": ["Our DFT code, r²SCAN single point with density of states (16 atoms, 192 k-points, 1,280-point k-mesh for the density of states): 85 s on 16 vCPUs (AMD EPYC)."]}}